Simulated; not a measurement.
{"formula": "MoRu3", "space_group": "Pmmn", "property": "orbital make-up of the electronic states", "method": {"name": "r²SCAN, with Löwdin's projections of the states", "program": "our DFT code", "known_error": "In our tests on 61 crystals, our DFT code and VASP agreed within 0.05 eV on a centre and 1 point on a share nine times in ten, but another choice of orbitals often changes a share by 10 to 60% of itself, and typically moves a centre by 0.1 eV, or by 0.3 for an early metal's d and 0.7 for a metal's p."}, "notes": ["Our DFT code projects the states on free atoms' orbitals, made orthogonal by Löwdin's method, and our own script averages over energy, so counts and shares are approximate.", "A shell's centre is the mean energy of the middle 80% of its filled states, over all its element's atoms, and its marks are the means around their 10% and 90% points. Its count includes its share of the bonds, so a formally empty shell has one too.", "Energies are from the Fermi level, and states are counted down to −12 eV, or −17 for Mo 4d. A shell may have gaps between its marks, so its centre is a mean and needn't be a level. Weight in a distant band can pull a mark far out, and the centre too.", "Densities of states are of both spins, and are converged to about 5%, except beside narrow peaks and in dips. Those at the Fermi level are averaged over about 0.1 eV, so beside a steep edge they take in its tail.", "The rest of the states lies in shells that aren't named, such as most elements' outer s, or in no orbital, as between the atoms. Most metals' empty p shells aren't projected on, so their neighbours' counts and shares take in part of that weight."], "caution": "The crystal's structure or ground state is in some doubt; see the notes after the results.", "structure": {"origin_choice": 2, "cell": {"a": 5.44, "b": 13.132, "c": 4.712}, "sites": [["Mo", "2a", 0.25, 0.25, 0.0049], ["Mo", "4e", 0.25, 0.5893, 0.6614], ["Ru", "2b", 0.25, 0.75, 0.0059], ["Ru", "4e", 0.25, 0.0838, 0.3381], ["Ru", "4f", 0.0019, 0.25, 0.4998], ["Ru", "8g", 0.003, 0.0851, 0.8353]], "relaxed_in": "r²SCAN", "starting_structure": "a calculated one from the Alexandria database"}, "values": {"filled_shells": {"Mo 4d": {"electrons_per_atom": 5.1, "centre_eV": -2.92, "lower_mark_eV": -5.3, "upper_mark_eV": -0.7}, "Ru 4d": {"electrons_per_atom": 7.2, "centre_eV": -2.93, "lower_mark_eV": -5.2, "upper_mark_eV": -0.7}}, "states_at_the_fermi_level_per_eV_per_atom": 0.87, "mean_states_per_eV_per_atom_in_ranges_from_the_fermi_level": {"−1.5 to 0 eV": 1.15, "−0.3 to 0 eV": 0.96, "0 to 0.3 eV": 0.78, "0 to 1.5 eV": 0.86}, "shares_at_the_fermi_level_percent": {"Ru 4d": 72, "Mo 4d": 19, "the rest": 9}, "states_at_the_fermi_level_per_eV_per_atom_of_its_element": {"Mo 4d": 0.65, "Ru 4d": 0.84}}, "ground_state": {"method": "r²SCAN", "program": "our DFT code", "energy_above_hull_meV_per_atom": 61, "magnetic_order": "none"}, "notes_on_the_results": {"notes": ["Within 1.5 eV of the Fermi level the density of states, per eV and atom and averaged over about 0.1 eV, is highest (1.34) at the lower end of that range. Within 1.5 eV of the Fermi level it is lowest (0.60) at +0.45 eV.", "The remaining notes are on the crystal's structure and ground state.", "The crystal lies 61 meV per atom above another structure of this formula, one from the Materials Project in space group P6_3/mmc."]}, "run_times": {"this_property": ["Our DFT code, r²SCAN single point with density of states (24 atoms, 168 k-points, 840-point k-mesh for the density of states): 76 s on 16 vCPUs (AMD EPYC)."]}}